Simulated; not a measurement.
{"formula": "VFe3Pt4", "space_group": "Pmma", "property": "relaxed structure and formation energy", "method": {"name": "r²SCAN", "program": "our DFT code", "known_error": "On magnetic metals in our tests, it missed measured formation enthalpies by 0.08 eV per atom and volumes by 2% on average. Its competing phases and elements may have used any of our builds. Put on one zero, their energies agreed within 0.13 meV per atom in nine of ten, but about one magnetic run in fifty ended in another state."}, "notes": ["A learned potential took the relaxation's first steps, and DFT finished it. No distortion of lower symmetry was looked for, except any that an order of spins or orbitals brings, so the crystal may be unstable against one.", "The values with spin–orbit coupling rest on a further run, with no atom moved and the spins started along c. All the others leave it out. In our tests on six compounds, our DFT code and VASP differed by 0.01 eV per atom on average in the coupling's effect on the formation energy.", "The hull is built from a list of measured and predicted phases of these elements, in the same method. Most of those were relaxed by a learned potential and then loosely by DFT, which in a few left the potential's cell as it was.", "In our tests the cohesive energies of 22 transition metals missed by 0.4 eV per atom on average, and a compound carries its elements' errors in proportion.", "The states at the Fermi level are averaged over about 0.1 eV.", "A label such as Fe1 counts that element's sites, in the structure's order.", "The formation energy is relative to bcc V, ferromagnetic bcc Fe and fcc Pt.", "Our list of phases has no other structure of this formula, so none was compared.", "r²SCAN puts the magnetic metals Cr, Fe and Co too low in energy beside many of their compounds, so one that has been made can seem unstable, most of all where that element is among its competing phases. In our tests, the formation energies of CoSb, Co₂P, Zr₂Co, HfCo₂, FeGe, FeSi and Cr₃Si lay about 0.1 to 0.2 eV per atom above measured ones, but those of Pt's alloys with Cr or Fe (CrPt₃, FePt, FePt₃ and Fe₃Pt) lay about as far below.", "r²SCAN can give a metal moments that are too large, or that the real one lacks, and can choose the wrong order."], "values": {"formation_energy_eV_per_atom": -0.423, "energy_above_hull_meV_per_atom": 27, "cohesive_energy_eV_per_atom": 5.6, "band_gap_eV": 0.0, "states_at_fermi_level_per_eV_per_atom": 0.59, "unenhanced_sommerfeld_coefficient_mJ_per_K2_per_mol_of_atoms": 1.39, "density_g_per_cm3": 14.8, "volume_Å3_per_atom": 14.0, "magnetic_order": "ferrimagnetic", "kind_of_order_is_decided_in_this_method": true, "net_moment_μB_per_formula_unit": 8.78, "formation_energy_with_spin_orbit_eV_per_atom": -0.411, "band_gap_with_spin_orbit_eV": 0.0, "states_at_fermi_level_with_spin_orbit_per_eV_per_atom": 0.6, "dimensions_of_bonding": 3, "is_polar": false, "nearest_neighbours_Å": {"Fe–Pt": 2.66, "V–Pt": 2.68}, "neighbours": {"V": "8 Pt (4 at 2.68 and 4 at 2.70 Å) and 4 Fe (2 at 2.72 and 2 at 2.73 Å) [cuboctahedron]", "Fe1": "8 Pt (4 at 2.68 and 4 at 2.70 Å), 2 V at 2.72 Å and 2 Fe at 2.73 Å [cuboctahedron]", "Fe2": "8 Pt (2 at 2.66, 4 at 2.69 and 2 at 2.75 Å), 2 Fe at 2.72 Å and 2 V at 2.73 Å [anticuboctahedron]", "Fe3": "8 Pt (2 at 2.66, 4 at 2.69 and 2 at 2.74 Å) and 4 Fe (2 at 2.72 and 2 at 2.73 Å) [anticuboctahedron]", "Pt1": "6 Fe (4 at 2.69 and 2 at 2.70 Å), 2 V at 2.70 Å and 4 Pt (2 at 2.72 and 2 at 2.76 Å) [cuboctahedron]", "Pt2": "6 Fe at 2.66 to 2.75 Å, 2 V at 2.68 Å and 4 Pt (1 at 2.71, 1 at 2.73 and 2 at 2.76 Å) [anticuboctahedron]"}, "lowest_mixture_of_other_formulas": [{"formula": "VFe5Pt6", "space_group": "Cmmm", "share_of_atoms": 0.75, "formation_energy_eV_per_atom": -0.417, "structure_is_from": "Alexandria"}, {"formula": "VFePt2", "space_group": "Pmmn", "share_of_atoms": 0.25, "formation_energy_eV_per_atom": -0.55, "structure_is_by_analogy": true}], "energy_above_that_mixture_meV_per_atom": 27}, "structure": {"cell": {"a": 8.831, "b": 5.44, "c": 4.664}, "sites": [["V", "2a", 0, 0, 0], ["Fe", "2b", 0, 0.5, 0], ["Fe", "2e", 0.25, 0, 0.3434], ["Fe", "2f", 0.25, 0.5, 0.3445], ["Pt", "4h", 0, 0.2503, 0.5], ["Pt", "4k", 0.25, 0.251, 0.8546]], "relaxed_in": "r²SCAN", "before_relaxation": {"source": "a calculated one from the Alexandria database", "space_group": "Pmma", "cell": {"a": 8.803, "b": 5.458, "c": 4.694}, "sites": [["V", "2a", 0, 0, 0], ["Fe", "2b", 0, 0.5, 0], ["Fe", "2e", 0.25, 0, 0.338], ["Fe", "2f", 0.25, 0.5, 0.3362], ["Pt", "4h", 0, 0.2502, 0.5], ["Pt", "4k", 0.25, 0.251, 0.8508]]}}, "run_times": {"relaxation_and_ground_state": ["The learned potential PET-OMat, first guess at the structure, which DFT may not use (16 atoms): 9 s on 4 vCPUs (Intel Xeon).", "Our DFT code, r²SCAN single point (16 atoms, 48 k-points, spin-polarised): 88 s on 4 vCPUs (Intel Xeon).", "Our DFT code, r²SCAN single point (16 atoms, 144 k-points, spin-polarised, light settings): 82 s on 16 vCPUs (Intel Xeon).", "Our DFT code, r²SCAN relaxation, 3 runs (spin-polarised, 5 steps): from 15 s (16 atoms, 180 k-points) to 82 s (32 atoms, 90 k-points) on 16 vCPUs, summing to 2.3 min.", "Our DFT code, r²SCAN single point (16 atoms, 144 k-points, light settings): 19 s on 4 vCPUs (Intel Xeon).", "Our DFT code, r²SCAN single point, 58 runs (spin-polarised): from 9 s to 1.7 min (both of those: 16 atoms, 144 k-points, light settings) on 16 vCPUs, summing to 32 min.", "Our DFT code, r²SCAN single point with band energies (16 atoms, 384 k-points, bands at 195 k-points, spin-polarised): 63 s on 16 vCPUs (Intel Xeon).", "Our DFT code, r²SCAN single point with density of states (16 atoms, 108 k-points, 864-point k-mesh for the density of states, spin-polarised): 61 s on 16 vCPUs (Intel Xeon).", "Our DFT code, r²SCAN+SOC single point with density of states (16 atoms, 108 k-points, 864-point k-mesh for the density of states): 56 s on 16 vCPUs (AMD EPYC).", "Together these used 10 vCPU-hours."]}}